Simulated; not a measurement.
{"property": "core-level binding energies and their shifts (XPS)", "surface": "bare monoclinic ZrO₂(-111)", "species": "NF3 (nitrogen trifluoride), after a reaction on the surface. It is split into NO (with O from the slab, with no bond to the surface) and 3 × F (bonded to the surface's Zr). Within the adsorbate 3 F–N bonds opened. Within the slab 2 Zr–O bonds opened.", "structure_from": "r²SCAN+rVV10 in our DFT code relaxed it, after a search with a learned potential. That search was for the whole adsorbate and met this product on the way, so other products may lie lower, and the barrier to it wasn't calculated. In that functional it lies at -6.00 eV from the clean slab and the free adsorbate.", "series": ["Core levels of the products of the adsorption of fluorinating gases on bare monoclinic ZrO₂(-111), changing the gas", "Core levels of the products of the adsorption of the compounds MF3 on bare monoclinic ZrO₂(-111), changing the central atom M", "Core levels of the products of the adsorption of NF3 on bare oxides, changing the oxide", "Core levels of the products of the adsorption of NF3 on monoclinic ZrO₂(-111), changing how the surface is ended"], "slab": "The slab was cut from the bulk crystal, with 3 trilayers, of which the lowest is held. Its back is bare and relaxed. Here its cell has 72 O, 36 Zr, N and 3 F in all, on 1.33 nm², which makes 0.75 of the added species per nm².", "definition": "A binding energy is the energy that takes one electron out of that atom's core shell, with the other electrons relaxed and the nuclei held, as in the main line of an X-ray photoelectron spectrum (XPS). It counts from the clean face's vacuum level, with the substrate's own lines held where they are on the clean face, as spectra are aligned in practice. A measured spectrum counts from the sample's Fermi level, and so lies several eV lower, so it's the distances between the lines here, the substrate's included, that compare with one. A shift is this line less the other, so that a positive one is a higher binding energy. Its initial-state part is the change in the depth of the shell's Kohn–Sham level without a hole, and its final-state part is the rest, which is negative where the hole is better screened. Satellites, multiplets and vibrations are left out.", "method": "Plane-wave PAW DFT in VASP 6.6.1, in r²SCAN, HSE06 and PBEsol, all on that one structure, with a cutoff of 450 eV, real-space projectors, Gaussian smearing of 0.05 eV, the Γ point, and the Coulomb kernel cut off across the vacuum. The PAW files are O, Zr_sv, N_GW and F. Each energy is the difference of two self-consistent total energies, with and without the hole (ΔSCF). The hole is spherical and has no spin, and the rest of the core is frozen. The runs have no spin. The electron leaves the slab. Our own classical correction turns the thin slab, with a hole in every cell, into a thick solid with one hole. It treats the hole as a charge in a layered dielectric (after Komsa and Pasquarello, Phys. Rev. Lett. 110, 095505, 2013), whose permittivity is the slab's own answer to a field in r²SCAN. With a hole the bands' fillings are held, with few or no empty bands, so VASP's warnings of too few bands and of their order are expected. The energy is minimised until a step gains under 3 meV, or for at most 16 steps (twice, if those still gain over 30), in PBEsol from the ground state's orbitals, and then in each other functional from the last one's. That aims at the state which grows out of the ground state, though where the hole pulls an empty level down, electrons can drift into it. Charges are Bader's, from critic2, and count the hole's own. They're only a rough guide to a shift, since a hole makes its atom's basin swell, and the border between two atoms of one element moves easily. So a species' gain of Bader electrons overstates what the hole draws from the slab, most of all where its atom is bonded to the surface. A bond here is a distance within about 0.4 Å of the sum of two covalent radii.", "scale": "The calculation gives only differences, so each functional is made to match one measured line of each element, which no shift depends on: F 1s at 694.31 eV in HF gas (as given by Beach, 1985); N 1s at 405.52 eV in NH3 gas (as given by Jana and Herbert, 2023); Zr 3d5/2 at 178.8 eV from the Fermi level in zirconium (as given by the X-Ray Data Booklet), with HSE06 made to match r²SCAN on ZrCl4 gas instead; O 1s at 539.9 eV in H2O gas (as given by Ozaki et al., 2016). ", "known_errors": "Our lab check was on OH, water and small molecules on oxides, half of them on TiO₂. r²SCAN missed 14 measured shifts between two lines of one element in one sample by 0.30 eV on average, or 11% of their mean size (HSE06 by 0.31 eV and PBEsol by 0.29 eV), and by 1.1 at most, and had the right sign in 14 of the 14 of 0.2 eV or more. It missed 4 distances between lines of unlike elements by 0.34 eV on average, or 0.16% (HSE06 by 0.26 eV and PBEsol by 0.53 eV), and by 0.5 at most. That met our own marks. It had no case like this one, with such a species on this sort of substrate, so these values' errors may be larger. A transition metal's own line in a compound is less sure: r²SCAN missed 6 measured shifts of Ti, Cr, Fe and Co between gases by 0.45 eV on average, or 18% (HSE06 by 0.30 eV). The scale of Zr is set in a metallic crystal, and carries over to other materials less well. On such scales r²SCAN's binding energies of gases were off from measurements by -0.1 to +0.1 eV for Sn, -1.2 to -0.3 eV for Ti, -1.1 to -0.3 eV for Cr, +0.3 to +0.4 eV for Fe and +0.2 to +0.9 eV for Co (at most 0.3%), and no other element was tested. A distance between such a line and another element's has that error too, and shifts between like compounds should be surer. On the molecules by which we chose the PAW files, r²SCAN's shifts differed on average from those of all-electron PySCF, whose whole core relaxes, by 0.03 eV for F (3%; 8 molecules; 0.01 eV in the final-state part alone), 0.04 eV for N (1%; 8 molecules; 0.02 eV in the final-state part alone), 0.05 eV for Zr (2%; 4 molecules; 0.05 eV in the final-state part alone) and 0.03 eV for O (2%; 8 molecules; 0.05 eV in the final-state part alone). In tests on a few insulators and semiconductors, a line moved by 0.03 eV on average and 0.16 at most with the holes twice as far apart, at the same coverage (21 holes, in PBEsol); by 0.03 eV on average and 0.10 at most with a thicker slab (9 holes, in PBEsol); by 0.01 eV on average and 0.08 at most with a finer k-mesh (15 holes, in PBEsol); by 0.03 eV on average and 0.13 at most with a cutoff of 600 eV and exact projectors (9 holes, in r²SCAN). Between our thin slabs of one compound, the distance of the substrate's own lines from each other varies by up to about 0.4 eV (0.7 in SrTiO₃). No shift of a surface species from a free molecule was checked against measurements, and such a one also has the error of the face's vacuum level. The lines are for this coverage, and include the field of the species in the other cells. In three PBEsol tests outside metals, a quarter of the coverage moved a line by 0.14 to 0.37 eV, or 14 to 27% of the species' change to the vacuum level. A line also depends on its structure: bonds 0.02 Å shorter moved one molecule's Hf 4f by 0.22 eV.", "substrate": {"about": "Its own lines are of a hole on one atom near the clean slab's middle, which is only 4 Å under its outermost atoms, moved by their initial-state shifts to the mean of that element's atoms there.", "binding_energy_eV": {"Zr 3d5/2": {"r²SCAN": 186.73, "HSE06": 186.76, "PBEsol": 186.43}, "O 1s": {"r²SCAN": 535.15, "HSE06": 535.18, "PBEsol": 535.34}}, "standard_deviation_of_those_atoms'_levels_in_r²SCAN_eV": {"Zr": 0.09, "O": 0.29}, "electronic_permittivity_in_the_slab's_middle_in_r²SCAN": 4.8, "change_of_the_vacuum_level_from_the_clean_face's_in_r²SCAN_eV": -0.47}, "lines": [{"line": "F 1s", "atom": "F1", "which_is": "F, bonded to 2 Zr of the surface", "atoms_like_it_with_itself": 1, "bond_lengths_ang": {"surface Zr": [2.17, 2.18]}, "height_over_the_clean_face's_outermost_heavy_atom_ang": 0.0, "binding_energy_eV": {"r²SCAN": 690.09, "HSE06": 690.11, "PBEsol": 690.05}, "shifts": [{"from": "free NF3's F bonded to N", "eV": {"r²SCAN": -4.71, "HSE06": -4.74, "PBEsol": -4.72}, "initial-state_part_in_r²SCAN_eV": -2.68, "final-state_part_in_r²SCAN_eV": -2.03}], "in_r²SCAN": {"bader_charge_without_and_with_the_hole_e": [-0.78, -0.02], "species'_gain_of_bader_electrons_with_the_hole": 0.29, "correction_for_the_hole's_images_already_included_eV": 2.24}}, {"line": "N 1s", "atom": "N2", "which_is": "N, bonded to O of the surface", "atoms_like_it_with_itself": 1, "bond_lengths_ang": {"surface O": [1.09]}, "height_over_the_clean_face's_outermost_heavy_atom_ang": 1.7, "binding_energy_eV": {"r²SCAN": null, "HSE06": null, "PBEsol": null}}, {"line": "F 1s", "atom": "F3", "which_is": "F, bonded to Zr of the surface", "atoms_like_it_with_itself": 2, "bond_lengths_ang": {"surface Zr": [2.07]}, "height_over_the_clean_face's_outermost_heavy_atom_ang": 0.7, "binding_energy_eV": {"r²SCAN": 689.33, "HSE06": 689.26, "PBEsol": 689.37}, "shifts": [{"from": "free NF3's F bonded to N", "eV": {"r²SCAN": -5.47, "HSE06": -5.6, "PBEsol": -5.4}, "initial-state_part_in_r²SCAN_eV": -2.95, "final-state_part_in_r²SCAN_eV": -2.52}], "in_r²SCAN": {"bader_charge_without_and_with_the_hole_e": [-0.69, -0.01], "species'_gain_of_bader_electrons_with_the_hole": 0.31, "range_of_the_like_atoms'_initial-state_shifts_from_this_one_eV": [0.0, 0.16], "correction_for_the_hole's_images_already_included_eV": 2.37}}, {"line": "Zr 3d5/2", "atom": "Zr4", "which_is": "surface Zr bonded to 6 O, and to F of the species", "atoms_like_it_with_itself": 3, "bond_lengths_ang": {"O": [2.03, 2.09, 2.15, 2.18, 2.21, 2.25], "species F": [2.17]}, "height_over_the_clean_face's_outermost_heavy_atom_ang": -1.6, "binding_energy_eV": {"r²SCAN": 186.95, "HSE06": 187.01, "PBEsol": 186.63}, "shifts": [{"from": "the substrate's own line", "eV": {"r²SCAN": 0.22, "HSE06": 0.24, "PBEsol": 0.2}, "initial-state_part_in_r²SCAN_eV": 0.09, "final-state_part_in_r²SCAN_eV": 0.13}], "in_r²SCAN": {"bader_charge_without_and_with_the_hole_e": [2.66, 2.72], "range_of_the_like_atoms'_initial-state_shifts_from_this_one_eV": [-0.08, 0.06], "correction_for_the_hole's_images_already_included_eV": 2.11}}, {"line": "O 1s", "atom": "O5", "which_is": "surface O bonded to N of the species", "atoms_like_it_with_itself": 1, "bond_lengths_ang": {"species N": [1.09]}, "height_over_the_clean_face's_outermost_heavy_atom_ang": 2.7, "rerun": "So r²SCAN and HSE06 were run again from r²SCAN's own ground state, which stops sooner, with less of that transfer, and those are the values here. Where a transfer is real, the first value may be the better one. PBEsol's correction for the images takes the new dipole too. At first r²SCAN gave 541.71 eV.", "doubt": "Its energy was slow to settle, probably as electrons drifted into a level that the hole pulls down. So every functional's value may include some or all of that transfer, and a measured line may be split, or lie higher. The functionals differ by over 1 eV, which is far more than usual.", "binding_energy_eV": {"r²SCAN": 541.9, "HSE06": 542.65, "PBEsol": 541.55}, "shifts": [{"from": "the substrate's own line", "eV": {"r²SCAN": 6.75, "HSE06": 7.47, "PBEsol": 6.21}, "initial-state_part_in_r²SCAN_eV": 6.74, "final-state_part_in_r²SCAN_eV": 0.01}], "in_r²SCAN": {"bader_charge_without_and_with_the_hole_e": [-0.59, -0.4], "correction_for_the_hole's_images_already_included_eV": 2.21}}, {"line": "Zr 3d5/2", "atom": "Zr6", "which_is": "surface Zr bonded to 5 O, and to F of the species", "atoms_like_it_with_itself": 1, "bond_lengths_ang": {"O": [1.99, 2.12, 2.13, 2.15, 2.17], "species F": [2.18]}, "height_over_the_clean_face's_outermost_heavy_atom_ang": -1.0, "binding_energy_eV": {"r²SCAN": 187.12, "HSE06": 187.2, "PBEsol": 186.79}, "shifts": [{"from": "the substrate's own line", "eV": {"r²SCAN": 0.38, "HSE06": 0.44, "PBEsol": 0.36}, "initial-state_part_in_r²SCAN_eV": 0.24, "final-state_part_in_r²SCAN_eV": 0.14}], "in_r²SCAN": {"bader_charge_without_and_with_the_hole_e": [2.66, 2.71], "correction_for_the_hole's_images_already_included_eV": 2.13}}], "agreement_of_the_functionals": {"shifts_whose_sign_they_agree_on": 5, "shifts_whose_sign_they_disagree_on": 0, "their_mean_span": "0.32 eV, or 9% of the shifts' mean size"}, "clean_face's_top_atoms'_binding_energies_in_r²SCAN_eV": ["O bonded to 2 Zr, 0.0 Å deep: 534.21", "Zr bonded to 6 O, 1.4 Å deep: 186.75", "O bonded to 3 Zr, 0.4 Å deep: 534.88", "Zr bonded to 7 O, 1.4 Å deep: 186.50", "O bonded to 4 Zr, 2.1 Å deep: 535.05", "O bonded to 3 Zr, 0.9 Å deep: 534.73", "O bonded to 3 Zr, 2.5 Å deep: 534.99"], "structure": {"about": "In Å, with z along the outward normal. The atoms with lines are numbered, and the rest of the species and the slab's nearest atoms follow.", "cell_ang": [[11.97, 0.0, 0.0], [-4.981, 11.115, 0.0], [0.0, 0.0, 22.0]], "atoms": ["F1 0.00 0.00 0.00", "N2 -0.07 -2.27 1.63", "F3 1.13 -3.64 0.65", "Zr4 1.16 -0.87 -1.61", "O5 -0.01 -2.55 2.68", "Zr6 -1.67 0.97 -1.01", "F -1.74 -2.97 0.99", "O -0.59 0.22 -2.51", "O -0.19 -2.38 -1.37", "Zr 1.02 -4.25 -1.32", "O 2.92 -0.88 -0.48", "Zr -2.16 -3.05 -1.07", "O -3.41 1.05 -2.21", "O -2.78 -0.77 -0.52", "O 1.43 -0.77 -3.75", "O -0.23 2.56 -0.86", "O -2.70 2.81 -0.50", "O 2.23 -2.70 -2.16", "O 2.09 1.10 -1.99", "O -1.92 6.37 -0.70", "O -3.39 -4.66 -0.49", "O -0.95 -4.81 -1.09", "Zr -4.66 -0.54 -1.44", "Zr 4.15 0.67 -1.18", "Zr 1.93 -2.78 -4.33", "Zr -1.47 4.38 -1.19", "Zr -0.65 -0.34 -4.54", "Zr 2.45 1.21 -4.09", "Zr 4.14 -2.81 -0.91", "Zr -4.60 2.96 -1.46"]}, "run_times": ["the ground state of a slab in VASP, in PBEsol and then r²SCAN and then HSE06, with its answer to a field (112 atoms): 4,858 s on 16 vCPUs (AMD EPYC).", "a core hole of a slab in VASP, in PBEsol and then r²SCAN and then HSE06, 6 runs (112 atoms): 1,608 to 3,583 s each on 16 vCPUs (AMD EPYC, Intel Xeon).", "a core hole of a slab in VASP, in r²SCAN and then HSE06, 2 runs (112 atoms): 3,011 to 3,232 s each on 16 vCPUs (AMD EPYC)."]}